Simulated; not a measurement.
{"formula": "Rb2Hg3Se4", "space_group": "Ibam", "property": "relaxed structure and formation energy", "method": {"name": "r²SCAN+rVV10", "program": "dft"}, "notes": ["A learned potential took the relaxation's first steps, and DFT finished it. No distortion of lower symmetry was looked for, except any that an order of spins or orbitals brings, so the crystal may be unstable against one.", "The values with spin–orbit coupling rest on a further run, with no atom moved. All the others leave it out.", "The hull is built from a list of measured and predicted phases of these elements, in the same method. Most of those were relaxed by a learned potential and then loosely by DFT, which in a few left the potential's cell as it was.", "A label such as Hg1 counts that element's sites, in the structure's order.", "The formation energy is relative to bcc Rb, solid Hg and trigonal Se.", "Our list of phases has no other structure of this formula, so none was compared.", "The gap in r²SCAN+rVV10 is typically 20 to 30% too narrow, by our tests."], "structure": {"cell": {"a": 6.424, "b": 11.704, "c": 14.492}, "sites": [["Rb", "8j", 0.2294, 0.3804, 0], ["Hg", "4a", 0, 0, 0.25], ["Hg", "8g", 0, 0.3391, 0.25], ["Se", "16k", 0.2236, 0.1315, 0.133]], "relaxed_in": "r²SCAN+rVV10", "before_relaxation": {"source": "a calculated one from the Materials Project", "space_group": "Ibam", "cell": {"a": 6.537, "b": 11.841, "c": 14.676}, "sites": [["Rb", "8j", 0.2273, 0.3802, 0], ["Hg", "4a", 0, 0, 0.25], ["Hg", "8g", 0, 0.3392, 0.25], ["Se", "16k", 0.224, 0.1315, 0.1353]]}}, "values": {"formation_energy_eV_per_atom": -0.714, "energy_above_hull_meV_per_atom": 0, "cohesive_energy_eV_per_atom": 2.35, "band_gap_eV": 1.59, "gap_is_direct": false, "least_direct_gap_eV": 1.67, "density_g_per_cm3": 6.64, "volume_Å3_per_atom": 30.27, "magnetic_order": "none", "formation_energy_with_spin_orbit_eV_per_atom": -0.721, "band_gap_with_spin_orbit_eV": 1.57, "least_direct_gap_with_spin_orbit_eV": 1.62, "dimensions_of_bonding": 3, "is_polar": false, "nearest_neighbours_Å": {"Hg–Se": 2.48, "Rb–Se": 3.49}, "neighbours": {"Rb": "8 Se at 3.49 to 3.78 Å [RbSe₈ cube]", "Hg1": "4 Se at 2.70 Å [HgSe₄ tetrahedron, angles 102 to 116°]", "Hg2": "4 Se (2 at 2.48 and 2 at 3.29 Å, the nearest two 164° apart) [HgSe₄, with angles of 85, 94, 98 and 164°]", "Se": "3 Hg (1 at 2.48, 1 at 2.70 and 1 at 3.29 Å, the nearest two 92° apart) and 4 Rb at 3.49 to 3.78 Å"}, "shortest_distances_of_other_pairs_Å": {"Hg–Hg": 3.72, "Rb–Hg": 3.94}, "lowest_mixture_of_other_formulas": [{"formula": "Rb2HgSe2", "space_group": "Pbam", "share_of_atoms": 0.556, "formation_energy_eV_per_atom": -1.003, "structure_is_by_analogy": true}, {"formula": "HgSe", "space_group": "P3_221", "share_of_atoms": 0.444, "formation_energy_eV_per_atom": -0.254, "structure_is_from": "the Materials Project"}], "energy_above_that_mixture_meV_per_atom": -44}, "notes_on_the_results": {"notes": ["Through its 4 Se, Hg1 shares edges with 2 Hg, and corners with 4 Hg (Hg–Se–Hg 92°). Through its 4 Se, Hg2 shares edges with 3 Hg, and corners with 2 Hg (Hg–Se–Hg 92°). That count leaves out Rb.", "The HgSe in the mixture lies 24 meV per atom below its usual form, which is in space group F-43m (COD 9000047).", "The relaxed crystal is itself among the listed phases, one from the Materials Project, and the Materials Project or the COD lists a sample in its space group.", "No moments survive from a start with parallel spins.", "The band gap is indirect, from a point near k = (0.33, 0.33, 0) to Γ. The least direct gap lies at Γ. Here k is in the reciprocal axes of the conventional cell."], "on_the_method": {"known_error": "On compounds with a large volume per atom in our tests, it missed measured formation enthalpies by 0.06 eV per atom and volumes by 1.7% on average. Its competing phases and elements may have used any of our builds. Put on one zero, their energies agreed within 0.13 meV per atom in nine of ten, but about one magnetic run in fifty ended in another state."}}, "run_times": {"relaxation_and_ground_state": ["r²SCAN+rVV10 single point, 2 runs (18 atoms): 13 s (16 k-points) and 29 s (24 k-points, spin-polarised) on 4 vCPUs (AMD EPYC).", "r²SCAN+rVV10 single point (18 atoms, 80 k-points): 11 s on 16 vCPUs (AMD EPYC).", "r²SCAN+rVV10 relaxation (18 atoms, 24 k-points, 5 steps): 12 s on 16 vCPUs (AMD EPYC).", "r²SCAN+rVV10 single point with band energies, 3 runs (18 atoms, 24 k-points): from 10 s (bands at 15 k-points) to 19 s (bands at 59 k-points) on 16 vCPUs (AMD EPYC), summing to 39 s.", "r²SCAN+rVV10+SOC single point with band energies (18 atoms, 16 k-points, bands at 11 k-points): 25 s on 16 vCPUs (AMD EPYC).", "Together these used 26 vCPU-minutes."]}}